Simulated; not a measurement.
{"formula": "Rb2NaSbCl6", "space_group": "P2_1/c", "property": "relaxed structure and formation energy", "method": {"name": "r²SCAN+rVV10", "program": "dft"}, "notes": ["A learned potential took the relaxation's first steps, and DFT finished it. No distortion of lower symmetry was looked for, except any that an order of spins or orbitals brings, so the crystal may be unstable against one.", "The values with spin–orbit coupling rest on a further run, with no atom moved. All the others leave it out.", "The hull is built from a list of measured and predicted phases of these elements, in the same method. Most of those were relaxed by a learned potential and then loosely by DFT, which in a few left the potential's cell as it was.", "A label such as Cl1 counts that element's sites, in the structure's order.", "The formation energy is relative to bcc Rb, bcc Na, rhombohedral Sb and Cl₂ molecules.", "The gap of a halide in r²SCAN+rVV10 is typically 25 to 35% too narrow, by our tests.", "With spin–orbit coupling a gap in r²SCAN+rVV10 is usually too narrow, so it needn't be nearer the real one than the gap without."], "values": {"formation_energy_eV_per_atom": -1.821, "energy_above_hull_meV_per_atom": 9, "cohesive_energy_eV_per_atom": 3.17, "band_gap_eV": 3.51, "gap_is_direct": false, "least_direct_gap_eV": 3.65, "density_g_per_cm3": 3.02, "volume_Å3_per_atom": 29.06, "magnetic_order": "none", "formation_energy_with_spin_orbit_eV_per_atom": -1.816, "band_gap_with_spin_orbit_eV": 3.36, "least_direct_gap_with_spin_orbit_eV": 3.46, "dimensions_of_bonding": 3, "is_polar": false, "nearest_neighbours_Å": {"Sb–Cl": 2.65, "Na–Cl": 2.73, "Rb–Cl": 3.27}, "neighbours": {"Rb": "9 Cl (8 at 3.27 to 3.57 and 1 at 4.06 Å) [1 more Cl at 4.35 Å]", "Na": "6 Cl (2 at 2.73, 2 at 2.74 and 2 at 2.76 Å) [NaCl₆ octahedron]", "Sb": "6 Cl (4 at 2.65 and 2 at 2.66 Å) [SbCl₆ octahedron]", "Cl1": "1 Sb at 2.65 Å, 1 Na at 2.76 Å and 3 Rb (1 at 3.27, 1 at 3.53 and 1 at 3.57 Å)", "Cl2": "1 Sb at 2.66 Å, 1 Na at 2.74 Å and 3 Rb (1 at 3.30 and 2 at 3.56 Å)", "Cl3": "1 Sb at 2.65 Å, 1 Na at 2.73 Å and 3 Rb (1 at 3.30, 1 at 3.32 and 1 at 4.06 Å)"}, "lowest_mixture_of_other_formulas": [{"formula": "Rb2SbCl5", "space_group": "P2_1/c", "share_of_atoms": 0.8, "formation_energy_eV_per_atom": -1.751, "structure_is_by_analogy": true}, {"formula": "NaCl", "space_group": "Fm-3m", "share_of_atoms": 0.2, "formation_energy_eV_per_atom": -2.147, "structure_is_from": "the Materials Project"}], "energy_above_that_mixture_meV_per_atom": 9}, "structure": {"cell": {"a": 7.288, "b": 7.558, "c": 12.796, "beta": 124.46}, "sites": [["Rb", "4e", 0.2321, 0.0612, 0.7501], ["Na", "2a", 0, 0, 0], ["Sb", "2d", 0.5, 0, 0.5], ["Cl", "4e", 0.1665, 0.1969, 0.4631], ["Cl", "4e", 0.2706, 0.7071, 0.4651], ["Cl", "4e", 0.3243, 0.0077, 0.2537]], "relaxed_in": "r²SCAN+rVV10", "before_relaxation": {"source": "a calculated one from the Alexandria database", "space_group": "P2_1/c", "cell": {"a": 7.534, "b": 7.748, "c": 13.124, "beta": 124.99}, "sites": [["Rb", "4e", 0.2351, 0.0565, 0.7498], ["Na", "2a", 0, 0, 0], ["Sb", "2d", 0.5, 0, 0.5], ["Cl", "4e", 0.1749, 0.1987, 0.4609], ["Cl", "4e", 0.2651, 0.7158, 0.4613], ["Cl", "4e", 0.3321, 0.0153, 0.257]]}}, "notes_on_the_results": {"notes": ["Through its 6 Cl, Na shares corners with 6 Sb. Through its 6 Cl, Sb shares corners with 6 Na. That count leaves out Rb.", "Another structure of this formula, one from the Materials Project in space group Fm-3m, lies 19 meV per atom above the crystal.", "The relaxed crystal is itself among the listed phases, one from Alexandria.", "No moments survive from a start with parallel spins.", "The band gap is indirect, from Γ to the zone-boundary point k = (0.5, 0, 0). The least direct gap lies at the zone-boundary point k = (0.5, 0, 0). Here k is in the reciprocal axes of the conventional cell."], "on_the_method": {"known_error": "On compounds with a large volume per atom in our tests, it missed measured formation enthalpies by 0.06 eV per atom and volumes by 1.7% on average. Its competing phases and elements may have used any of our builds. Put on one zero, their energies agreed within 0.13 meV per atom in nine of ten, but about one magnetic run in fifty ended in another state."}}, "run_times": {"relaxation_and_ground_state": ["The learned potential PET-MAD, first guess at the structure, which DFT may not use (20 atoms): 11 s on 4 vCPUs (AMD EPYC).", "r²SCAN+rVV10 single point, 2 runs (20 atoms): 6 s (18 k-points, spin-polarised) and 6 s (72 k-points) on 16 vCPUs (AMD EPYC).", "r²SCAN+rVV10 single point (20 atoms, 12 k-points): 14 s on 4 vCPUs (Intel Xeon).", "r²SCAN+rVV10 relaxation (20 atoms, 18 k-points, 5 steps): 15 s on 16 vCPUs (Intel Xeon).", "r²SCAN+rVV10 single point with band energies, 3 runs (20 atoms, 24 k-points): from 7 s (bands at 10 k-points) to 26 s (bands at 54 k-points) on 16 vCPUs (Intel Xeon), summing to 46 s.", "r²SCAN+rVV10+SOC single point with band energies, 2 runs (20 atoms, 12 k-points): 25 s (bands at 13 k-points) and 39 s (with a search for the band edges over many further k-points) on 16 vCPUs (Intel Xeon).", "Together these used 38 vCPU-minutes."]}}